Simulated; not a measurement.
{"property": "migration barrier, by several methods", "host": "SiC", "host_structure": "4H", "defect": "interstitial Be", "charge": 2, "unpaired_electrons": 0, "definition": "The highest point of the lowest path that was found on which the guest can travel without end in at least one direction, counted from the defect's lowest form (a form is a relaxed local minimum), at a fixed charge and spin. As for diffusion in equilibrium, the path needn't pass through that form, though a guest that starts there has to get out of it first. The guest may take a host atom's site while that atom stays beside it (within 3.3 Å for the lowest form, unless the path has a lower one, and about 4.7 Å on the way, or 0.3 Å more in the larger cell). It leaves out the energy to form the defect, and any trapping at others. That path is r²SCAN's, for travel within the (0 0 1) plane. Only this charge was tried. It needn't be the stable one at a given Fermi level.", "in_every_method": "The structures are r²SCAN's, in fixed supercells on the host's r²SCAN lattice, and the other methods' values are at those. A method shares the doubts of those that it builds on. There is no zero-point, thermal or spin–orbit term, and the two functionals have no added dispersion term. The values are for supercells with no spin polarisation, and a state with opposite moments on two parts of the defect can be lower. A charged cell has a uniform background, and no correction, which would nearly cancel in a barrier.", "check_against_measurements": "Only the two functionals were set against measurements of anything like this defect. The search can miss a lower form or path, which no later method would mend, and a measured barrier can include trapping or be along a harder direction.", "methods": [{"method": "r²SCAN", "program": "dft", "how": "Plane-wave PAW DFT, on the host's r²SCAN lattice, with the supercell fixed and all atoms free. Forms were relaxed from many starts and joined by climbing-image elastic bands, in r²SCAN at 420 eV, in 96 sites with one mean-value k-point. The search then went on from its low forms and hops in 400 sites with one mean-value k-point. In all it took 69 relaxations and 40 bands in r²SCAN. r²SCAN's barrier is from single points on the deciding structures, at 520 eV with 2×2×2 k-points. Those runs were made earlier, and aren't among the times below.", "known_error": "It missed 10 loosely measured barriers of interstitials, most in nitrides, by 0.43 eV on average (at worst 1.15 too low).", "barrier_eV": 1.93}, {"method": "HSE06", "program": "dft", "how": "r²SCAN's value, plus the change from r²SCAN to HSE06 in self-consistent single points, in 96 sites at 520 eV with one mean-value k-point.", "known_error": "With its own structures it did about as well as r²SCAN on those.", "barrier_eV": 1.96}, {"method": "RPA+ on r²SCAN's orbitals", "program": "dft", "how": "r²SCAN's value, plus the change from r²SCAN to exact exchange with random-phase correlation and a local short-range correction, evaluated once on r²SCAN's orbitals. That is for the whole cell of 96 sites at 500 eV, without the cores' correlation, at the one k-point (½, ½, 0).", "known_error": "It wasn't checked on this sort of defect, and was no nearer than r²SCAN to other guests' measured barriers. Another k-point moved its change by up to 0.24 eV in a test with a small gap, and by 0.03 or less in four others.", "barrier_eV": 1.96, "each_run_with_its_scf": ["10.7 minutes on 32 vCPUs, with 17 GiB", "10.0 minutes on 32 vCPUs, with 17 GiB"]}, {"method": "RPA+ on HSE06's orbitals", "program": "dft", "how": "HSE06's value, plus the change from HSE06 to exact exchange with random-phase correlation and a local short-range correction, evaluated once on HSE06's orbitals. That is for the whole cell of 96 sites at 500 eV, without the cores' correlation, at the one k-point (½, ½, 0).", "known_error": "It wasn't checked on this sort of defect, and was no nearer than r²SCAN to other guests' measured barriers. Other k-points moved its change by up to 0.05 eV in five hops in Si and Ge.", "barrier_eV": 1.97, "each_run_with_its_scf": ["10.4 minutes on 32 vCPUs, with 21 GiB", "12.4 minutes on 32 vCPUs, with 21 GiB"]}, {"method": "CCSD(T) embedded in RPA+", "program": "dft", "how": "The value in RPA+ on HSE06's orbitals, plus the change when coupled cluster with singles, doubles and perturbative triples replaces it for 56 electrons on and around 1 Be, 7 C and 10 Si, in the same cell and at the same k-point. It keeps about 8 to 11 virtual natural orbitals for each occupied one, with an MP2 correction for more. The rest of the crystal stays in RPA+.", "known_error": "It wasn't checked on this sort of defect, and was no nearer than r²SCAN to other guests' measured barriers. A larger region or more virtual orbitals moved it by up to 0.03 eV in five simple closed-shell hops.", "barrier_eV": 2.0, "each_run_with_its_scf_and_rpa": ["31.2 minutes on 32 vCPUs, with 37 GiB", "31.2 minutes on 32 vCPUs, with 37 GiB"]}], "warnings_in_those_runs": {"correlation_precision": "With these settings, the correlated method runs partly below double precision."}, "structures": {"about": "r²SCAN's places in the smaller cell, in Å, of the atoms near the change, at the minimum and then at the saddle, where like atoms are paired by nearness. The saddle needn't lie beside the minimum, so the arrows needn't show a single hop, and an atom's periodic image may be nearer to the guest than the place that is shown. A star marks CCSD(T)'s region.", "unit_cell_ang": [[3.078, 0.0, 0.0], [-1.539, 2.665, 0.0], [0.0, 0.0, 10.077]], "supercell_ang": [[0.0, 0.0, 10.077], [0.0, 10.661, 0.0], [-9.233, -5.33, 0.0]], "atoms": ["Be* 0.00 0.00 0.00 → 0.00 -1.24 2.24", "C* 0.00 -1.72 0.61 → 0.00 -1.73 0.64", "C* -1.55 -0.89 3.18 → -1.48 -0.91 3.13", "C* 1.54 -0.89 3.18 → 1.48 -0.91 3.13", "C* 1.49 0.86 0.61 → 1.56 0.92 0.61", "C* 0.00 0.00 -1.83 → 0.00 0.02 -1.86", "C* -1.49 0.86 0.61 → -1.56 0.92 0.61", "Si* 0.00 -1.78 3.80 → 0.00 -1.92 4.06", "Si* -1.62 -0.93 1.33 → -1.70 -0.83 1.14", "Si* 1.62 -0.93 1.33 → 1.70 -0.83 1.14", "Si* 1.62 0.93 -1.33 → 1.55 0.91 -1.28", "Si* 0.00 -1.87 -1.33 → 0.00 -1.76 -1.28", "Si* -1.62 0.93 -1.33 → -1.55 0.91 -1.28", "Si* 0.00 1.87 1.33 → 0.00 1.79 1.25", "C* 0.00 -3.54 3.15 → 0.00 -3.56 3.19", "Si* 0.00 -3.55 1.26 → 0.00 -3.59 1.27", "Si* 1.54 0.89 3.80 → 1.52 0.90 3.78", "Si* -1.54 0.89 3.80 → -1.53 0.90 3.78", "C 0.00 1.78 3.18 → 0.00 1.78 3.15"]}, "run_times": ["r²SCAN single point, in the DFT code, 2 runs (97 atoms): 7 to 8 s each on 16 vCPUs (AMD EPYC).", "HSE06 single point, in the DFT code, 2 runs (97 atoms): 25 s each on 16 vCPUs (AMD EPYC).", "RPA+ single point on r²SCAN's orbitals, in the DFT code, 2 runs (97 atoms): 600 to 646 s each on 32 vCPUs (AMD EPYC).", "RPA+ single point on HSE06's orbitals, in the DFT code, 2 runs (97 atoms): 623 to 746 s each on 32 vCPUs (AMD EPYC).", "CCSD(T) within RPA+ single point on HSE06's orbitals, in the DFT code, 2 runs (97 atoms): 1,874 to 1,877 s each on 32 vCPUs (AMD EPYC)."]}